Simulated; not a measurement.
{"series": "Ions by the loss of OAc from MCl3(OAc), in the gas", "what_changes": "the central atom, M", "about": "These values are gathered from the members' own records, and the series may have further members that aren't given here. A pair of members is compared in the methods that have both. The methods disagree on it if two put it in opposite orders, each by more than any stated margin, and it's otherwise too close to tell if one is within that margin. Signs are counted likewise. A percentage is null where the mean size is within the margin. Agreement between methods doesn't show that they're right.", "quantities": [{"quantity": "the threshold at 0 K of dissociative attachment, with the electron on what is lost, in eV", "methods_and_checks": ["A threshold is the least energy that an electron has to bring for the parts at rest, with no barrier or resonance calculated, and a negative one means that the step gives out energy. Single points in PySCF, in a triple-zeta basis with diffuse functions (quadruple zeta for CCSD(T)), on ωB97X-D3(BJ) structures, with a shared spin–orbit shift and, unless the value is vertical, zero-point energy. A member may never have been made. Each ion has the lowest form that any start reached. Other isomers weren't searched for, and may lie lower. Thresholds of attachment aren't checked against measurements."], "members": [{"member": "e⁻ + TiCl3(OAc) → TiCl3 + OAc⁻", "note": "ωB97M-V is 0.41 eV from CCSD(T) for this value, so the main value is unsure.", "ωB97M-V": 0.67, "PBE0-D3(BJ)": 0.83, "r²SCAN-D4": 1.18, "B2GP-PLYP-D3(BJ)": 1.05, "CCSD(T)": 1.08}, {"member": "e⁻ + ZrCl3(OAc) → ZrCl3 + OAc⁻", "ωB97M-V": 2.13, "PBE0-D3(BJ)": 2.09, "r²SCAN-D4": 2.15, "B2GP-PLYP-D3(BJ)": 2.21, "CCSD(T)": 2.19}, {"member": "e⁻ + HfCl3(OAc) → HfCl3 + OAc⁻", "ωB97M-V": 2.54, "PBE0-D3(BJ)": 2.44, "r²SCAN-D4": 2.48, "B2GP-PLYP-D3(BJ)": 2.58, "CCSD(T)": 2.54}, {"member": "e⁻ + SiCl3(OAc) → SiCl3 + OAc⁻", "ωB97M-V": 1.86, "PBE0-D3(BJ)": 1.63, "r²SCAN-D4": 1.6, "B2GP-PLYP-D3(BJ)": 1.78, "CCSD(T)": 1.85}, {"member": "e⁻ + GeCl3(OAc) → GeCl3 + OAc⁻", "ωB97M-V": 0.57, "PBE0-D3(BJ)": 0.48, "r²SCAN-D4": 0.45, "B2GP-PLYP-D3(BJ)": 0.63}, {"member": "e⁻ + SnCl3(OAc) → SnCl3 + OAc⁻", "ωB97M-V": 0.45, "PBE0-D3(BJ)": 0.35, "r²SCAN-D4": 0.38, "B2GP-PLYP-D3(BJ)": 0.42}], "agreement": {"margin": 0.05, "all methods": {"on_each_member's_sign": {"agree": 6, "disagree": 0}, "on_each_pair's_order": {"agree": 15, "disagree": 0}}, "PBE0-D3(BJ) against ωB97M-V": {"on_each_member's_sign": {"agree": 6, "disagree": 0}, "on_each_pair's_order": {"agree": 15, "disagree": 0}, "mean_difference": -0.0667, "mean_absolute_difference_as_percent_of_the_mean_size": 8.8, "mean_absolute_difference_in_changes_between_members_as_percent_of_their_mean_size": 13.1}, "r²SCAN-D4 against ωB97M-V": {"on_each_member's_sign": {"agree": 6, "disagree": 0}, "on_each_pair's_order": {"agree": 15, "disagree": 0}, "mean_difference": 0.00333, "mean_absolute_difference_as_percent_of_the_mean_size": 12.7, "mean_absolute_difference_in_changes_between_members_as_percent_of_their_mean_size": 26.2}, "B2GP-PLYP-D3(BJ) against ωB97M-V": {"on_each_member's_sign": {"agree": 6, "disagree": 0}, "on_each_pair's_order": {"agree": 15, "disagree": 0}, "mean_difference": 0.075, "mean_absolute_difference_as_percent_of_the_mean_size": 8.2, "mean_absolute_difference_in_changes_between_members_as_percent_of_their_mean_size": 16.2}, "CCSD(T) against ωB97M-V": {"on_each_member's_sign": {"agree": 4, "disagree": 0}, "on_each_pair's_order": {"agree": 6, "disagree": 0}, "mean_difference": 0.115, "mean_absolute_difference_as_percent_of_the_mean_size": 6.7, "mean_absolute_difference_in_changes_between_members_as_percent_of_their_mean_size": 22.4}}}, {"quantity": "the threshold at 0 K of dissociative ionisation, in eV", "methods_and_checks": ["A threshold is the least energy that an electron has to bring for the parts at rest, with no barrier or resonance calculated, and a negative one means that the step gives out energy. Single points in PySCF, in a triple-zeta basis with diffuse functions (quadruple zeta for CCSD(T)), on ωB97X-D3(BJ) structures, with a shared spin–orbit shift and, unless the value is vertical, zero-point energy. A member may never have been made. Each ion has the lowest form that any start reached. Other isomers weren't searched for, and may lie lower. The check that follows covers only the members that are marked as within it. On 16 measured thresholds of dissociative ionisation (of halomethanes, three hydrides and three carbonyls), ωB97M-V is off by a mean of 0.25 eV (2.1%), which passes the limit of 3% that was set beforehand, as do its trends."], "members": [{"member": "e⁻ + TiCl3(OAc) → TiCl3⁺ + OAc + 2 e⁻", "ωB97M-V": 13.07, "PBE0-D3(BJ)": 12.83, "r²SCAN-D4": 12.72, "B2GP-PLYP-D3(BJ)": 12.97, "CCSD(T)": 13.18}, {"member": "e⁻ + ZrCl3(OAc) → ZrCl3⁺ + OAc + 2 e⁻", "ωB97M-V": 13.25, "PBE0-D3(BJ)": 12.92, "r²SCAN-D4": 12.78, "B2GP-PLYP-D3(BJ)": 13.2, "CCSD(T)": 13.32}, {"member": "e⁻ + HfCl3(OAc) → HfCl3⁺ + OAc + 2 e⁻", "ωB97M-V": 13.54, "PBE0-D3(BJ)": 13.21, "r²SCAN-D4": 13.12, "B2GP-PLYP-D3(BJ)": 13.5, "CCSD(T)": 13.59}, {"member": "e⁻ + SiCl3(OAc) → SiCl3⁺ + OAc + 2 e⁻", "ωB97M-V": 12.84, "PBE0-D3(BJ)": 12.6, "r²SCAN-D4": 12.45, "B2GP-PLYP-D3(BJ)": 12.77, "CCSD(T)": 12.93}, {"member": "e⁻ + GeCl3(OAc) → GeCl3⁺ + OAc + 2 e⁻", "ωB97M-V": 12.28, "PBE0-D3(BJ)": 12.03, "r²SCAN-D4": 11.91, "B2GP-PLYP-D3(BJ)": 12.25}, {"member": "e⁻ + SnCl3(OAc) → SnCl3⁺ + OAc + 2 e⁻", "ωB97M-V": 12.35, "PBE0-D3(BJ)": 12.06, "r²SCAN-D4": 12.03, "B2GP-PLYP-D3(BJ)": 12.27}], "agreement": {"margin": 0.05, "all methods": {"on_each_member's_sign": {"agree": 6, "disagree": 0}, "on_each_pair's_order": {"agree": 14, "disagree": 0, "too_close_to_tell": 1}}, "PBE0-D3(BJ) against ωB97M-V": {"on_each_member's_sign": {"agree": 6, "disagree": 0}, "on_each_pair's_order": {"agree": 14, "disagree": 0, "too_close_to_tell": 1}, "mean_difference": -0.28, "mean_absolute_difference_as_percent_of_the_mean_size": 2.2, "mean_absolute_difference_in_changes_between_members_as_percent_of_their_mean_size": 8.2}, "r²SCAN-D4 against ωB97M-V": {"on_each_member's_sign": {"agree": 6, "disagree": 0}, "on_each_pair's_order": {"agree": 15, "disagree": 0}, "mean_difference": -0.387, "mean_absolute_difference_as_percent_of_the_mean_size": 3.0, "mean_absolute_difference_in_changes_between_members_as_percent_of_their_mean_size": 10.6}, "B2GP-PLYP-D3(BJ) against ωB97M-V": {"on_each_member's_sign": {"agree": 6, "disagree": 0}, "on_each_pair's_order": {"agree": 14, "disagree": 0, "too_close_to_tell": 1}, "mean_difference": -0.0617, "mean_absolute_difference_as_percent_of_the_mean_size": 0.5, "mean_absolute_difference_in_changes_between_members_as_percent_of_their_mean_size": 5.3}, "CCSD(T) against ωB97M-V": {"on_each_member's_sign": {"agree": 4, "disagree": 0}, "on_each_pair's_order": {"agree": 6, "disagree": 0}, "mean_difference": 0.08, "mean_absolute_difference_as_percent_of_the_mean_size": 0.6, "mean_absolute_difference_in_changes_between_members_as_percent_of_their_mean_size": 8.8}}}, {"quantity": "the threshold at 0 K of dissociative attachment, with the electron on what remains, in eV", "methods_and_checks": ["A threshold is the least energy that an electron has to bring for the parts at rest, with no barrier or resonance calculated, and a negative one means that the step gives out energy. Single points in PySCF, in a triple-zeta basis with diffuse functions (quadruple zeta for CCSD(T)), on ωB97X-D3(BJ) structures, with a shared spin–orbit shift and, unless the value is vertical, zero-point energy. A member may never have been made. Each ion has the lowest form that any start reached. Other isomers weren't searched for, and may lie lower. Thresholds of attachment aren't checked against measurements."], "members": [{"member": "e⁻ + TiCl3(OAc) → TiCl3⁻ + OAc", "note": "ωB97M-V is 0.65 eV from CCSD(T) for this value, so the main value is unsure. CCSD(T) is unsure, since its triples move it by 0.83 eV for this value.", "ωB97M-V": 1.72, "PBE0-D3(BJ)": 1.81, "r²SCAN-D4": 2.21, "B2GP-PLYP-D3(BJ)": 2.21, "CCSD(T)": 2.37}, {"member": "e⁻ + ZrCl3(OAc) → ZrCl3⁻ + OAc", "note": "The methods disagree on the spin of ZrCl3⁻: the triplet is lower in PBE0-D3(BJ), by up to 0.02 eV. The relaxed ZrCl3⁻ is taken as the singlet in every method. In the reference determinant of B2GP-PLYP-D3(BJ), ZrCl3⁻ is a mixture of spins (⟨S²⟩ is 0.62, against 0.00 for a pure singlet), which makes B2GP-PLYP-D3(BJ) less sure.", "ωB97M-V": 3.94, "PBE0-D3(BJ)": 3.82, "r²SCAN-D4": 3.73, "B2GP-PLYP-D3(BJ)": 4.07, "CCSD(T)": 3.99}, {"member": "e⁻ + HfCl3(OAc) → HfCl3⁻ + OAc", "ωB97M-V": 4.43, "PBE0-D3(BJ)": 4.26, "r²SCAN-D4": 4.24, "B2GP-PLYP-D3(BJ)": 4.41, "CCSD(T)": 4.34}, {"member": "e⁻ + SiCl3(OAc) → SiCl3⁻ + OAc", "ωB97M-V": 2.06, "PBE0-D3(BJ)": 1.86, "r²SCAN-D4": 1.78, "B2GP-PLYP-D3(BJ)": 2.1, "CCSD(T)": 2.18}, {"member": "e⁻ + GeCl3(OAc) → GeCl3⁻ + OAc", "ωB97M-V": -0.08, "PBE0-D3(BJ)": -0.24, "r²SCAN-D4": -0.4, "B2GP-PLYP-D3(BJ)": -0.02}, {"member": "e⁻ + SnCl3(OAc) → SnCl3⁻ + OAc", "ωB97M-V": -0.41, "PBE0-D3(BJ)": -0.62, "r²SCAN-D4": -0.73, "B2GP-PLYP-D3(BJ)": -0.54}], "agreement": {"margin": 0.05, "all methods": {"on_each_member's_sign": {"agree": 5, "disagree": 0, "too_close_to_tell": 1}, "on_each_pair's_order": {"agree": 14, "disagree": 1}}, "PBE0-D3(BJ) against ωB97M-V": {"on_each_member's_sign": {"agree": 6, "disagree": 0}, "on_each_pair's_order": {"agree": 14, "disagree": 0, "too_close_to_tell": 1}, "mean_difference": -0.128, "mean_absolute_difference_as_percent_of_the_mean_size": 7.5, "mean_absolute_difference_in_changes_between_members_as_percent_of_their_mean_size": 4.8}, "r²SCAN-D4 against ωB97M-V": {"on_each_member's_sign": {"agree": 6, "disagree": 0}, "on_each_pair's_order": {"agree": 14, "disagree": 1}, "mean_difference": -0.138, "mean_absolute_difference_as_percent_of_the_mean_size": 14.3, "mean_absolute_difference_in_changes_between_members_as_percent_of_their_mean_size": 12.3}, "B2GP-PLYP-D3(BJ) against ωB97M-V": {"on_each_member's_sign": {"agree": 5, "disagree": 0, "too_close_to_tell": 1}, "on_each_pair's_order": {"agree": 14, "disagree": 1}, "mean_difference": 0.095, "mean_absolute_difference_as_percent_of_the_mean_size": 6.9, "mean_absolute_difference_in_changes_between_members_as_percent_of_their_mean_size": 9.8}, "CCSD(T) against ωB97M-V": {"on_each_member's_sign": {"agree": 4, "disagree": 0}, "on_each_pair's_order": {"agree": 5, "disagree": 1}, "mean_difference": 0.183, "mean_absolute_difference_as_percent_of_the_mean_size": 7.5, "mean_absolute_difference_in_changes_between_members_as_percent_of_their_mean_size": 22.9}}}]}